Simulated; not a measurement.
{"formula": "CmCl3", "space_group": "P6_3/m", "property": "infrared spectrum", "method": {"name": "r²SCAN, from the harmonic vibrations at Γ and the Born charges, with those charges from Berry phases, and with the electronic permittivity in HSE06", "program": "dft", "known_error": "In our tests of r²SCAN on 200 measured infrared and Raman lines of 41 crystals, half of the frequencies were within 1.6% and nine in ten within 7%, soft ones worst, but no intensity was compared with a measurement; none of those tests was on a magnet."}, "notes": ["Only a few kinds of bond are examined in naming a mode's motion, so it may also stretch others.", "The magnetic order has less symmetry than the atoms, and the modes are averaged over its domains, so any splitting that it causes is left out.", "The lines are at their harmonic, transverse frequencies. Stability away from Γ wasn't calculated. Intensities are areas, averaged over directions and for a mole of the formula as it's written. A relative one has the largest as 100, and is null where symmetry forbids the line. Brackets give the direction of the field that is absorbed. Only the main shares of the kinetic energy are given.", "The values leave out spin–orbit coupling.", "The remaining notes are on the crystal's structure and ground state.", "Nearly all the compounds of Cm from which the hull is built are copies of like elements' compounds, so a missing competing phase is likelier than usual.", "The gap of a halide in r²SCAN is typically 25 to 35% too narrow, by our tests.", "With spin–orbit coupling a gap in r²SCAN is usually too narrow, so it needn't be nearer the real one than the gap without.", "r²SCAN can choose the wrong magnetic order, or give one to a crystal that really has none."], "caution": "Some of these results are doubtful; see the notes after them.", "values": {"infrared_active_lines": 3, "strongest_line_cm-1": 139, "its_intensity_km_per_mol": 362, "total_intensity_km_per_mol": 676, "highest_polar_longitudinal_frequency_cm-1": 231, "lines": [{"frequency_cm-1": 64, "symmetry": "Bg", "relative_intensity": null, "raman_active": false, "kinetic_energy": "Cm 97%"}, {"frequency_cm-1": 80, "symmetry": "E2g", "relative_intensity": null, "raman_active": true, "kinetic_energy": "Cm 87%"}, {"frequency_cm-1": 124, "symmetry": "Bu", "relative_intensity": null, "raman_active": false, "kinetic_energy": "Cl 100%"}, {"frequency_cm-1": 135, "symmetry": "Au (∥ c)", "relative_intensity": 75, "raman_active": false, "kinetic_energy": "Cl 70%, Cm 30%", "motion": "stretches Cm–Cl"}, {"frequency_cm-1": 139, "symmetry": "E1u (⊥ c)", "relative_intensity": 100, "raman_active": false, "kinetic_energy": "Cl 72%, Cm 28%", "motion": "stretches Cm–Cl"}, {"frequency_cm-1": 168, "symmetry": "E2u", "relative_intensity": null, "raman_active": false, "kinetic_energy": "Cl 100%"}, {"frequency_cm-1": 174, "symmetry": "E2g", "relative_intensity": null, "raman_active": true, "kinetic_energy": "Cl 87%"}, {"frequency_cm-1": 181, "symmetry": "Ag", "relative_intensity": null, "raman_active": true, "kinetic_energy": "Cl 100%"}, {"frequency_cm-1": 194, "symmetry": "E1g", "relative_intensity": null, "raman_active": true, "kinetic_energy": "Cl 100%"}, {"frequency_cm-1": 201, "symmetry": "E1u (⊥ c)", "relative_intensity": 12, "raman_active": false, "kinetic_energy": "Cl 98%"}, {"frequency_cm-1": 220, "symmetry": "Ag", "relative_intensity": null, "raman_active": true, "kinetic_energy": "Cl 100%"}, {"frequency_cm-1": 221, "symmetry": "E2g", "relative_intensity": null, "raman_active": true, "kinetic_energy": "Cl 100%"}, {"frequency_cm-1": 221, "symmetry": "Bg", "relative_intensity": null, "raman_active": false, "kinetic_energy": "Cl 97%", "motion": "stretches Cm–Cl"}, {"frequency_cm-1": 263, "symmetry": "Bu", "relative_intensity": null, "raman_active": false, "kinetic_energy": "Cl 100%", "motion": "stretches Cm–Cl"}]}, "structure": {"cell": {"a": 7.446, "c": 4.196}, "sites": [["Cm", "2c", "1/3", "2/3", 0.25], ["Cl", "6h", 0.3902, 0.0869, 0.25]], "relaxed_in": "r²SCAN", "starting_structure": "a measured one from the Crystallography Open Database"}, "ground_state": {"method": "r²SCAN", "program": "dft", "energy_above_hull_meV_per_atom": 0, "magnetic_order": "antiferromagnetic"}, "notes_on_the_results": {"notes": ["The field's k-mesh was a little too coarse. So HSE06's response is corrected by half of the change that PBEsol+U shows from that mesh to a converged one, since HSE06's electronic permittivity changed by about that share in our tests. Uncorrected, the mean electronic permittivity is 3.61. In our tests HSE06's electronic permittivity was 5% below the measured one in MnO, and 7 to 25% below PBEsol+U's in four oxides.", "By symmetry, the optical modes are 2Ag + E1g + 3E2g, seen in Raman spectra alone; Au + 2E1u, seen in infrared spectra alone; and 2Bg + 2Bu + E2u, seen in neither.", "The Born charges, as means over directions and each element's atoms, are 3.96 for Cm and −1.32 for Cl. A line's dipole needn't follow from the mean Born charges, since their principal values run from −1.79 to −0.65 for Cl."]}, "run_times": {"this_property": ["r²SCAN finite-difference Γ-point phonons with their ground state (16 atoms, 3×3×3 k-mesh, spin-polarised): 4.6 min on 16 vCPUs (AMD EPYC).", "r²SCAN single point with Berry-phase polarisation (16 atoms, 3×3×3 k-mesh, spin-polarised): 73 s on 4 vCPUs (AMD EPYC).", "r²SCAN single point with Berry-phase polarisation, 8 runs (16 atoms, 3×3×3 k-mesh, spin-polarised): 62 to 82 s each on 16 vCPUs (AMD EPYC), summing to 9.3 min.", "HSE06 single point (16 atoms, 2×2×2 k-mesh, spin-polarised): 87 s on 16 vCPUs (AMD EPYC).", "HSE06 DFPT permittivity and Born charges with their ground state (16 atoms, 2×2×2 k-mesh, spin-polarised): 7.7 min on 32 vCPUs (AMD EPYC).", "PBEsol+U single point (16 atoms, 3×3×3 k-mesh, spin-polarised): 11 s on 4 vCPUs (AMD EPYC).", "PBEsol+U single point (16 atoms, 5×5×5 k-mesh, spin-polarised): 12 s on 16 vCPUs (AMD EPYC).", "PBEsol+U single point with band energies, 2 runs (16 atoms, 5×5×5 k-mesh, spin-polarised): 12 s (bands at 14 k-points) and 21 s (bands at 53 k-points) on 16 vCPUs (AMD EPYC).", "PBEsol+U DFPT permittivity and Born charges with their ground state, 2 runs (16 atoms, spin-polarised): 57 s (2×2×2 k-mesh) and 2.4 min (3×3×3 k-mesh, 4×4×4 k-mesh for the field's response in a reduced basis) on 16 vCPUs (AMD EPYC).", "Together these used 9.4 vCPU-hours."]}}